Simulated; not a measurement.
{"formula": "SrRh2O4", "space_group": "Pmmn", "property": "surface energy and band edges", "of": {"face": "(0 0 1)", "termination": "half a plane of O, with half a plane of Rh at 0.90 Å, Sr at 1.66 Å, half a plane of O at 1.79 Å and 4 O at 2.69 Å beneath it as cut"}, "method": {"name": "r²SCAN on a slab, with HSE06 for the band edges that are marked so", "program": "dft", "known_error": "In our tests on ten faces, ionisation energies were on average 0.4 eV off in HSE06 and 0.8 in r²SCAN, and up to 1.1 and 1.7 too low (MgO), and seven faces' affinities 0.3 and 0.4 eV off on average, and up to 0.9 and 1.2; the surface energy is untested."}, "notes": ["The band edges are the crystal's own, and leave out the face's states in the gap.", "The cut isn't flat, but goes round some atoms.", "The cut breaks 11.4 Rh–O (2.04 to 2.08 Å) and 5.7 Sr–O (2.43 Å) bonds per nm², for the two new faces together.", "The slab is bare and stoichiometric. A learned potential (PET-OMat) chose its cut and starting positions, from which r²SCAN relaxed it, with its middle held. A reconstruction may have been missed.", "The remaining notes are on the crystal's structure and ground state.", "In our tests on compounds of Rh, Ir, Pd, Pt or Au with oxygen or a halogen, the gap in r²SCAN was typically 30 to 50% narrower than HSE06's, which may itself be too wide."], "caution": "Some of these results are doubtful; see the notes after them.", "structure": {"origin_choice": 2, "cell": {"a": 6.176, "b": 11.326, "c": 5.357}, "sites": [["Sr", "2a", 0.25, 0.25, 0.1433], ["Sr", "2b", 0.25, 0.75, 0.463], ["Rh", "4c", 0, 0, 0], ["Rh", "4e", 0.25, 0.0055, 0.502], ["O", "4e", 0.25, 0.0923, 0.8355], ["O", "4e", 0.25, 0.5861, 0.1706], ["O", "8g", 0.0039, 0.5939, 0.6658]], "relaxed_in": "r²SCAN", "starting_structure": "a calculated one from the Materials Project", "slab": {"atoms": 84, "thickness_A": 16.1, "surface_cell": {"a": 6.18, "b": 11.33, "gamma": 90.0}}}, "values": {"surface_energy_J_per_m2": 1.67, "ionisation_energy_eV": 5.31, "electron_affinity_eV": 3.6, "ionisation_energy_hse06_eV": 6.69, "electron_affinity_hse06_eV": 3.51, "gap_at_face_eV": 0.11, "filled_surface_states_above_valence_top_eV": 0.83, "empty_surface_states_below_conduction_bottom_eV": 0.76, "tensile_surface_stress_averaged_over_directions_N_per_m": 1.2, "outer_atoms_move_out_from_slab_middle_A": {"O": -0.15}}, "ground_state": {"method": "r²SCAN", "program": "dft", "energy_above_hull_meV_per_atom": 5, "magnetic_order": "none"}, "notes_on_the_results": {"notes": ["Those differ slightly, which adds to the error of any difference between the runs, and can by itself fail a check.", "HSE06 changes the step in potential across the face by 0.4 eV, far more than usual, so its band edges are less sure.", "The surface stress isn't converged with thickness: a thinner slab gives 0.7 N/m.", "Another cut of this face gives 1.62 J/m².", "The remaining notes are on the crystal's structure and ground state.", "The crystal lies 5 meV per atom above another structure of this formula, one built by analogy with a form of CaRh₂O₄, in space group Pnma."]}, "run_times": {"this_property": ["The learned potential PET-OMat, first guess at the structure, which DFT may not use (28 atoms): 8 s on 4 vCPUs (Intel Xeon).", "The learned potential PET-OMat, screening and relaxations of candidate slabs, 4 runs: from 2.0 min (at most 128 atoms, 1 face) to 8.4 min (at most 128 atoms, 13 faces) on 16 vCPUs (AMD EPYC), summing to 15 min.", "r²SCAN relaxation in a fixed cell, 14 runs (cell with vacuum): from 36 s (56 atoms, 6 k-points, 6 steps) to 8.1 min (140 atoms, 8 k-points, 6 steps) on 16 vCPUs (Intel Xeon), summing to 49 min.", "r²SCAN single point, 2 runs (56 atoms, cell with vacuum): 96 s (8 k-points) and 11 min (55 k-points) on 16 vCPUs (Intel Xeon).", "r²SCAN single point (112 atoms, 55 k-points, cell with vacuum): 27 min on 32 vCPUs (Intel Xeon).", "r²SCAN single point, 17 runs: from 23 s (56 atoms, 8 k-points, cell with vacuum) to 15 min (140 atoms, 45 k-points, cell with vacuum) on 16 vCPUs, summing to 54 min.", "r²SCAN single point (28 atoms, 40 k-points): 26 s on 4 vCPUs (Intel Xeon).", "r²SCAN single point with band energies (112 atoms, 55 k-points, bands at 22 k-points, cell with vacuum): 41 min on 32 vCPUs (Intel Xeon).", "HSE06 single point with band energies (28 atoms, 24 k-points, bands at 5 k-points): 77 s on 16 vCPUs (Intel Xeon).", "r²SCAN single point with band energies, 2 runs (28 atoms, 24 k-points, bands at 1 k-point): 21 to 23 s each on 4 vCPUs (Intel Xeon).", "r²SCAN single point with band energies, 4 runs (bands at 14 k-points, cell with vacuum): from 5.0 min (84 atoms, 45 k-points) to 20 min (140 atoms, 45 k-points) on 16 vCPUs (Intel Xeon), summing to 40 min.", "HSE06 single point (56 atoms, 8 k-points, cell with vacuum): 1.7 h on 16 vCPUs (Intel Xeon).", "HSE06 single point, 4 runs (cell with vacuum): from 7.1 min (56 atoms, 8 k-points) to 25 min (84 atoms, 8 k-points) on 16 vCPUs (Intel Xeon), summing to 48 min.", "Together these used 123 vCPU-hours.", "These runs were for 5 cuts of its faces together."]}}